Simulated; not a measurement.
{"fragment": "CH3CH2OH", "formula": "C2H6O", "covered_by": "Me-amd*, 4 in the cell, or 2.5 a nm²", "abbreviations": {"Me-amd": "N,N'-dimethylacetamidinate, C4H9N2"}, "face": "Ir(111)", "about": "Part of a network of reactions for the thermal atomic layer deposition of Ir on itself. The slab was cut from the crystal at rev-vdW-DF2's lattice (a = 3.859 Å), and is 11.1 Å thick, with its lowest 67% of atoms held. In rev-vdW-DF2's tests of this slab with Cl, CO and an adatom, a finer k-mesh than the energies' moved an energy of adsorption by up to 0.02 eV (1.0%), a wider cell (where the site was the same) by 0.05 eV (2.3%), and more held layers by 0.06 eV (2.9%), where the percentages are of those energies' mean size.", "method": "Plane-wave PAW DFT in our DFT code. rev-vdW-DF2 made the structures and vibrations, from starts that learned potentials proposed, and r²SCAN+rVV10, optB88-vdW and RPBE are single points on those structures. optB88-vdW is close kin to rev-vdW-DF2, so their agreement shows little. RPBE has no dispersion, so it binds large fragments too weakly, to the slab and to each other. A star marks what is adsorbed. Energies are electronic, with no zero-point energy unless they say so. PET-MAD ran with D3 dispersion. The slab is Ir150, with its lowest 100 atoms held, in a cell of 1.61 nm² by 30 Å, with a dipole correction. Its k-mesh is 2×2 shifted for structures and 3×3 shifted for energies, which are extrapolated from a Gaussian smearing of 0.2 eV. Each energy had a search for lower electronic states. rev-vdW-DF2's also tested for a magnet, and the other methods have spin only where it found one. In a bond or a structure the slab's atoms are marked (s) and the layer's (l), and z is from the slab's highest atom under the layer alone. Atoms count as bonded within 1.22 times the sum of their covalent radii plus 0.1 Å, and hollows of different stacking aren't told apart. Wavenumbers are with the slab held still, so by the reduced mass the stretch of a bond to one of its atoms is too low, by up to about half where that atom is much the lighter. The layer is held still too, so the stretch of a heavy atom's bond to one of its light atoms can be several times too low. The layer's copies are spectators, and whatever the equation names is added to them. Every structure has that same count, which stay whole on the slab but are arranged anew, and its energy is taken against the layer alone, as its own search arranged it, which needn't be the lowest way. What is added can squeeze the spectators into the rest of a small cell, which can cost more than on a wide face at this coverage. Only a metal atom that is added, bare or in a complex, may bond to spectators, and not if one of its ligands is their like. Any other bond to one counts as another species, and so as another step. Whether such a layer would form, or last at a process's temperature, isn't tested here.", "the_layer_alone_in_rev-vdW-DF2": {"copies_by_their_bonds": {"N to 1 Ir (×2)": 4}}, "known_errors": ["Against 9 binding energies of H, O and small molecules on Ru, Rh and Ir, derived from measurements, the mean absolute error was 0.33 eV (29% of the mean size) in rev-vdW-DF2, 0.49 (43%) in r²SCAN+rVV10, 0.33 (29%) in optB88-vdW and 0.29 (25%) in RPBE. In rev-vdW-DF2, all of them were too strong. RPBE's error is mostly that of NH₃ and two alkanes, which it binds too weakly or not at all. In rev-vdW-DF2, 7 differences between them of over 0.2 eV (0.61 on average) were 25% off, and 100% had the right sign. So rev-vdW-DF2 missed our pass mark (0.2 eV and 25%, with differences under 50% off and 85% right in sign). Trends between faces are barely tested. No measured case had a halogen, a precursor or a large ligand, or was on Mo or a compound.", "That check is of clean faces. Among spectators only two values were checked, water's binding among O on Ru and CO's barrier to burning among O on Rh (with 0.44 of a layer, against the measured 0.5), and the mean absolute error was 0.18 eV (20% of the mean size) in rev-vdW-DF2, 0.33 (37%) in r²SCAN+rVV10, 0.18 (21%) in optB88-vdW and 0.27 (30%) in RPBE. These are too few for a pass.", "A lower arrangement may exist. A fragment that is no step's reactant has seldom had such a start.", "Of 161 random states and tops on covered faces, a search twice as long from another seed found one lower by over 0.1 eV for 29 (18%), by 1.12 eV at most, and only a higher one for 25. It found one for 1 of the 2 that had none.", "In 14 random cases with no spin in the narrower cells, VASP's r²SCAN+rVV10 gave the saddles' heights over their two ends within 0.008 eV of this program's on average (1.0% of their mean size), and 0.04 eV at worst."], "search": "The learned potential PET-MAD relaxed 73 starts, and then 32 changes to the lowest. Another learned potential relaxed the lowest again. DFT relaxed 4 of the proposed structures.", "reaction": "CH3CH2OH(g) → CH3CH2OH*", "its_energy_eV": {"covered": {"rev-vdW-DF2": -0.79, "r²SCAN+rVV10": -0.89, "optB88-vdW": -0.95, "RPBE": 0.09, "range": "1.04 eV, 153% of their mean size (0.16 eV without RPBE)", "signs": "differ, but only by RPBE's"}, "clean": {"rev-vdW-DF2": -0.79, "r²SCAN+rVV10": -1.0, "optB88-vdW": -0.83, "RPBE": 0.04}}, "rise_from_the_clean_face_eV": {"rev-vdW-DF2": -0.01, "r²SCAN+rVV10": 0.11, "optB88-vdW": -0.12, "RPBE": 0.05, "range": "0.23 eV, of values near zero (0.23 eV without RPBE)", "signs": "differ"}, "in_rev-vdW-DF2": {"bonded": "no bond to the slab", "bonded_on_the_clean_face": "O to 1 Ir", "bonds_to_the_slab_Å": "none, and the nearest contact is 2.59 Å", "own_bonds_Å": {"C1–H2": 1.1, "C1–H3": 1.1, "C1–H4": 1.1, "C1–C5": 1.52, "C5–H6": 1.11, "C5–H7": 1.11, "C5–O8": 1.43, "O8–H9": 0.99}, "bader_charge_e": -0.08, "bader_charges_e": {"C1": 0.01, "H2": -0.02, "H3": 0.02, "H4": -0.03, "C5": 0.5, "H6": 0.02, "H7": -0.03, "O8": -1.08, "H9": 0.53}, "work_function_eV": {"the_layer_alone": 3.1, "with_it": 3.26}, "wavenumbers_cm-1": "69 82 90 101 107 148 282 417 420 781 867 1029 1069 1085 1250 1339 1347 1357 1421 1426 1444 2886 2914 2926 2982 2989 3337", "to_the_nearest_spectators_Å": ["O8–H(l) 2.44", "H3–H(l) 2.54", "H6–N(l) 2.64"], "structure_Å": "C1 0.00 0.00 3.76; H2 1.09 -0.08 3.94; H3 -0.23 -0.57 2.84; H4 -0.53 -0.46 4.61; C5 -0.40 1.45 3.58; H6 0.15 1.89 2.73; H7 -0.17 2.04 4.49; O8 -1.81 1.60 3.37; H9 -1.97 1.55 2.39; H(l) -1.92 4.03 3.16; H(l) 1.69 -2.12 2.26; N(l) 2.35 3.19 2.05"}, "notes": ["Some of the clean face's values are from a cell of another width.", "CH3CH2OH* is bound differently on the clean face (O to 1 Ir), so the two faces' values are of unlike states."], "run_times": ["a search for a fragment's layers with the learned potential PET-MAD (270 atoms): 10,262 s on 16 vCPUs (AMD EPYC).", "anneals by molecular dynamics, and relaxations with a learned potential, and not DFT (210 atoms): 48 s on one shared H100.", "relaxations with a learned potential, and not DFT, 2 runs (210 to 219 atoms): 1 to 2 s each on one shared H100.", "rev-vdW-DF2 relaxation of a slab in our DFT code, 8 runs (210 to 219 atoms): 392 to 1,664 s each on 16 vCPUs (AMD EPYC, Intel Xeon).", "rev-vdW-DF2 single point on a slab in our DFT code, with a search for lower electronic states, 2 runs (210 to 219 atoms): 781 to 1,086 s each on 32 vCPUs (AMD EPYC, Intel Xeon).", "a search for a fragment's poses with the learned potential PET-MAD (159 atoms): 1,469 s on 16 vCPUs (Intel Xeon).", "a search for a fragment's poses among spectators with the learned potential PET-MAD (219 atoms): 1,528 s on 16 vCPUs (AMD EPYC).", "r²SCAN+rVV10 single point on a slab in our DFT code, with a search for lower electronic states, 2 runs (210 to 219 atoms): 393 to 612 s each on 32 vCPUs (AMD EPYC, Intel Xeon).", "optB88-vdW single point on a slab in our DFT code, with a search for lower electronic states, 2 runs (210 to 219 atoms): 189 to 194 s each on 32 vCPUs (AMD EPYC, Intel Xeon).", "RPBE single point on a slab in our DFT code, with a search for lower electronic states, 2 runs (210 to 219 atoms): 217 to 365 s each on 32 vCPUs (Intel Xeon).", "rev-vdW-DF2 single point on a slab in our DFT code, with a search for lower electronic states (210 atoms): 254 s on 16 vCPUs (Intel Xeon).", "rev-vdW-DF2 force constants of an adsorbate by finite differences in our DFT code, 2 runs (219 atoms): 3,238 to 4,579 s each on 16 vCPUs (Intel Xeon)."]}